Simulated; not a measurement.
{"formula": "Rb5AgP2", "space_group": "P6_3/mmc", "property": "effective masses", "method": {"name": "r²SCAN+rVV10 without spin–orbit coupling or phonons, as the bare bands' conductivity masses, averaged over each edge's carriers at 300 K", "program": "The DFT code and BoltzTraP2 26.3.1"}, "notes": ["A carrier's mass is the harmonic mean over directions.", "The distance to the next band is the least at one k-point, among the states within 0.1 eV of the edge."], "caution": "Some of these results are doubtful; see the notes after them.", "structure": {"cell": {"a": 5.875, "c": 19.234}, "sites": [["Rb", "2c", "1/3", "2/3", 0.25], ["Rb", "4e", 0, 0, 0.1448], ["Rb", "4f", "1/3", "2/3", 0.0499], ["Ag", "2d", "1/3", "2/3", 0.75], ["P", "4f", "1/3", "2/3", 0.6244]], "relaxed_in": "r²SCAN+rVV10", "starting_structure": "a calculated one, made by putting other elements into a structure from the Materials Project or the Crystallography Open Database and relaxing it with the learned potential PET-OMat"}, "values": {"electron_mass_mₑ": 0.27, "electron_masses_by_direction_mₑ": {"in the ab plane": 0.32, "along c": 0.22}, "electron_density_of_states_mass_mₑ": 0.27, "effective_density_of_conduction_states_at_300_K_per_cm3": 3.6e+18, "conduction_bottom_at": "Γ", "distance_to_the_next_conduction_band_eV": 0.7, "hole_mass_mₑ": 2.2, "hole_masses_by_direction_mₑ": {"in the ab plane": 2.2, "along c": 2.2}, "hole_density_of_states_mass_mₑ": 4.2, "effective_density_of_valence_states_at_300_K_per_cm3": 2.2e+20, "valence_top_at": "M", "distance_to_the_next_valence_band_eV": 0.0}, "ground_state": {"method": "r²SCAN+rVV10", "program": "dft", "energy_above_hull_meV_per_atom": 0, "magnetic_order": "none"}, "notes_on_the_results": {"notes": ["The gap of these bands, 0.49 eV, is well under HSE06's with spin–orbit coupling, 0.87, so a light band's mass is probably too light.", "The remaining notes are on the crystal's structure and ground state.", "In r²SCAN+rVV10, a gap as narrow as this crystal's is often half the real one, or less."], "on_the_method": {"known_error": "These bands' gap is far from HSE06's, which our tests don't cover, and a light band's mass can then be off by a factor of two or more."}}, "run_times": {"this_property": ["r²SCAN+rVV10 single point with band energies, 6 runs (16 atoms, 54 k-points): from 5 s (bands at 10 k-points) to 46 s (bands at 320 k-points) on 16 vCPUs, summing to 2.2 min.", "BoltzTraP2, band interpolation and Boltzmann transport (16 atoms, 6 bands, 143 irreducible k-points): 11 s on 4 vCPUs (AMD EPYC).", "Together these used 36 vCPU-minutes."]}}